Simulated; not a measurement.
{"formula": "RbLuZnSe3", "space_group": "Cmcm", "property": "Bader charges", "method": {"name": "r²SCAN+rVV10, with Bader's analysis of the density", "program": "our DFT code", "known_error": "In our tests on over 100 crystals, our DFT code's and VASP's mean charges of an element differed by 0.01 e in the median, and by about 0.3 e at most, in perchlorates, where our DFT code's match a calculation with all the electrons."}, "notes": ["A Bader charge is not an oxidation state: in a salt it's usually smaller, and in an alloy it also counts how the atoms share the space.", "Our own script averages the atoms' charges, and gives any maximum of the density on a bond between two like atoms of a non-metal or metalloid to those atoms.", "The remaining notes are on the crystal's structure and ground state.", "The gap in r²SCAN+rVV10 is typically 20 to 30% too narrow, by our tests."], "structure": {"cell": {"a": 4.053, "b": 15.032, "c": 10.696}, "sites": [["Rb", "4c", 0, 0.2561, 0.25], ["Lu", "4a", 0, 0, 0], ["Zn", "4c", 0, 0.54, 0.25], ["Se", "4c", 0, 0.9402, 0.25], ["Se", "8f", 0, 0.3768, 0.5565]], "relaxed_in": "r²SCAN+rVV10", "starting_structure": "a calculated one, made by putting other elements into a structure from the Materials Project or the Crystallography Open Database and relaxing it with the learned potential PET-OMat"}, "values": {"mean_charges_e": {"Rb": 0.82, "Lu": 1.92, "Zn": 0.72, "Se": -1.16}, "mean_basin_volumes_Å3": {"Rb": 27.7, "Lu": 14.3, "Zn": 13.9, "Se": 35.7}}, "ground_state": {"method": "r²SCAN+rVV10", "program": "our DFT code", "energy_above_hull_meV_per_atom": 0, "magnetic_order": "none"}, "run_times": {"this_property": ["Our DFT code, r²SCAN+rVV10 single point with Bader charges (12 atoms, 120 k-points): 52 s on 4 vCPUs (Intel Xeon)."]}}